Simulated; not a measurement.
{"formula": "Cu2CdSiSe3S", "space_group": "Cm", "property": "point defect", "of": {"defect": "V on Cu's site"}, "method": {"name": "HSE06 supercell at one k-point, with the atoms held where r²SCAN left them after a search in PBEsol, and corrected for its size", "program": "VASP 6.6.1, with our DFT code for the band gap and the permittivities, our DFT code for the step to the valence-band top, and pydefect 0.10.1 for the correction", "known_error": "Twelve levels of V to Ni in five semiconductors, none an oxide or halide, lay 0.2 eV too near the valence band on average and up to 0.75. Any check of this hybrid's levels against measurement, here or in the notes, used r²SCAN's step from the supercell's highest filled level to the valence-band top. None was repeated with the hybrid's own step, which is used here. That step is calculated in our DFT code, and is taken to be the same in VASP."}, "notes": ["Charges from +4 to −2 were calculated, in a supercell of 48 atoms whose images lie 10.4 Å apart. There, at one mean-value k-point, away from Γ, VASP relaxed 42 defect structures with PBEsol, and then, with r²SCAN, the best at each charge that the defect held. A relaxation stops, often at its first step in the second functional, once it is predicted to gain under 4 meV more in the first or 8 meV in the second, and that gain is counted. One that runs out of steps may have up to 50 meV left. The size correction (after Kumagai and Oba) uses a static permittivity of 10.1 to 11.2 by axis.", "Where V has a partly filled d or f shell, its levels are less sure, since its structures and spins come from semilocal functionals, and a hybrid too can misplace such a shell.", "Only the nearest neighbours are listed, so longer bonds may be left out.", "The remaining notes are on the crystal's structure and ground state.", "r²SCAN puts Cu's and Ag's filled d levels too high, so such a compound's gap is typically 0.6 to 1.1 eV too narrow, and can close."], "values": {"host_band_gap_eV": 1.67, "stable_charges": [1, 0], "transition_levels": [{"charges": "+1/0", "above_valence_band_eV": 1.65, "below_conduction_band_eV": 0.02}]}, "structure": {"cell": {"a": 7.996, "b": 8.022, "c": 6.658, "beta": 126.3}, "sites": [["Cu", "4b", 0, 0.2357, 0], ["Cd", "2a", 0.4883, 0, 0.4791], ["Si", "2a", 0.9994, 0, 0.4806], ["Se", "2a", 0.6423, 0, 0.2172], ["Se", "4b", 0.1274, 0.2235, 0.7484], ["S", "2a", 0.0897, 0, 0.2321]], "relaxed_in": "r²SCAN", "starting_structure": "a calculated one from the Open Quantum Materials Database"}, "ground_state": {"method": "r²SCAN", "program": "our DFT code", "energy_above_hull_meV_per_atom": 7, "magnetic_order": "none"}, "notes_on_the_results": {"notes": ["VASP then ran HSE06 on five of the defect's structures and on the perfect cell, with the atoms held. Those are the states that were stable in r²SCAN or might become so, with any other spin that lay lowest in PBEsol but that neither of the two could hold, and the hybrid hasn't tested any other charge. The valence-band top is the perfect cell's highest level, moved by HSE06's own step from its k-point to the true top, and the gap of 1.7 eV is HSE06's by our DFT code. The step from the perfect cell's highest filled level to the valence-band top is 0.26 eV, by two HSE06 runs in our DFT code on r²SCAN's structures: the perfect supercell at its one k-point, and the crystal's own cell on a k-mesh. Having only one k-point shifts that level, usually downwards through the exact exchange, and counting the step from it cancels that error.", "As the Fermi level rises through the gap, the defect's charge goes from +1 to 0. (+1/0) lies 1.65 eV above the valence-band top and 0.02 eV below the conduction-band bottom. No negative state was found to be stable in the gap (though the crossing (0/−1) lies only 0.42 eV inside the conduction band).", "Counting from the valence-band top, the study from r²SCAN's energies, in the same gap, has (+2/+1) at 0.40 eV; (+1/0) at 1.63 eV.", "At a charge of +1, with three unpaired electrons and 94% of the atoms' spin on one V, it has 1 S at 2.40 Å and 3 Se at 2.54 Å, where Cu had 1 S at 2.27 Å and 3 Se at 2.43 Å. At a charge of 0, with four unpaired electrons and 90% of the atoms' spin on one V, it has 1 S at 2.38 Å and 3 Se at 2.54 to 2.59 Å, where Cu had 1 S at 2.27 Å and 3 Se at 2.43 Å.", "In HSE06 some of the charge is in a band at a charge of +4, so that state is left out."]}, "run_times": {"this_property": ["Our DFT code, r²SCAN single point (8 atoms, 60 k-points): 9 s on 4 vCPUs (AMD EPYC).", "Our DFT code, HSE06 single point with band energies (8 atoms, 100 k-points, bands at 2 k-points): 2.0 min on 16 vCPUs (Intel Xeon).", "Our DFT code, r²SCAN single point with band energies (8 atoms, 5×5×5 k-mesh, bands at 4 k-points): 28 s on 4 vCPUs (Intel Xeon).", "Our DFT code, r²SCAN DFPT Γ-point phonons, permittivity and Born charges with their ground state (8 atoms, 128 k-points, 432-point k-mesh for the density and further k-points of its own for the field's response): 2.2 min on 16 vCPUs (AMD EPYC).", "pydefect, finite-size charge corrections, 47 runs: 1 to 4 s each on 4 vCPUs, summing to 1.7 min.", "Our DFT code, HSE06 single point of the perfect supercell for the step to the valence-band top (48 atoms, 1 k-point): 18 s on 16 vCPUs (Intel Xeon).", "Our DFT code, HSE06 single point with band edges for the step to the valence-band top (8 atoms, 125 k-points): 22 s on 16 vCPUs (Intel Xeon).", "Its runs, timed or not, include those on the perfect crystal, and the semilocal search for the defect's structures."]}}